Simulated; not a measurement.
{"series": "CoH(PF3)4* → Co(PF3)4* + H* on CoAl(110)", "what_changes": "the layer that covers the face", "about": "These values are gathered from the members' own records, and the series may have further members that aren't given here. A pair of members is compared in the methods that have both. The methods disagree on it if two put it in opposite orders, each by more than any stated margin, and it's otherwise too close to tell if one is within that margin. Signs are counted likewise. A percentage is null where the mean size is within the margin. Agreement between methods doesn't show that they're right.", "quantities": [{"quantity": "the top above the free molecule, in eV", "methods_and_checks": ["Plane-wave PAW DFT. rev-vdW-DF2 made the structures and vibrations, from starts that learned potentials proposed, and r²SCAN+rVV10, optB88-vdW and RPBE are single points on those structures. optB88-vdW is close kin to rev-vdW-DF2, so their agreement shows little. RPBE has no dispersion, so it binds large fragments too weakly, to the slab and to each other. A star marks what is adsorbed. Energies are electronic, with no zero-point energy unless they say so. PET-MAD ran with D3 dispersion. A covered cell keeps its whole layer, and no barrier to getting through that is counted. Against 15 barriers of small molecules on Ru, Rh, Ir and NiAl, derived from measurements (three are those of functionals that match molecular beams, one of them RPBE), the mean absolute error was 0.41 eV (46% of the mean size) in rev-vdW-DF2, 0.50 (55%) in r²SCAN+rVV10, 0.35 (39%) in optB88-vdW and 0.16 (18%) in RPBE. On average rev-vdW-DF2 put the 7 from the gas 0.56 eV (77%) too low, the 5 splittings on the surface 0.29 eV (31%) too low and the 3 recombinations 0.28 eV (22%) too high. In rev-vdW-DF2, 29 differences between them of over 0.2 eV (0.87 on average) were 58% off, and 86% had the right sign. So rev-vdW-DF2 missed our pass mark (0.2 eV and 25%, with differences under 50% off and 85% right in sign). RPBE met it. Trends between faces are barely tested. No measured case had a halogen, a precursor or a large ligand, or was on Mo or a silicide. That check is of clean faces. Among spectators only two values were checked, water's binding among O on Ru and CO's barrier to burning among O on Rh (with 0.44 of a layer, against the measured 0.5), and the mean absolute error was 0.18 eV (20% of the mean size) in rev-vdW-DF2, 0.33 (37%) in r²SCAN+rVV10, 0.18 (21%) in optB88-vdW and 0.27 (30%) in RPBE. These are too few for a pass."], "members": [{"member": "none", "rev-vdW-DF2": -0.23, "r²SCAN+rVV10": -0.24, "optB88-vdW": -0.44, "RPBE": 1.09}, {"member": "PF3*, 3 in the cell, or 1.9 a nm²", "note": "Its own record lists doubts.", "rev-vdW-DF2": -0.27, "r²SCAN+rVV10": -0.27, "optB88-vdW": -0.55, "RPBE": 1.17}], "agreement": {"margin": 0.05, "all methods but RPBE": {"on_each_member's_sign": {"agree": 2, "disagree": 0}, "on_each_pair's_order": {"agree": 0, "disagree": 0, "too_close_to_tell": 1}}, "all methods": {"on_each_member's_sign": {"agree": 0, "disagree": 2}, "on_each_pair's_order": {"agree": 0, "disagree": 1}}, "r²SCAN+rVV10 against rev-vdW-DF2": {"on_each_member's_sign": {"agree": 2, "disagree": 0}, "on_each_pair's_order": {"agree": 0, "disagree": 0, "too_close_to_tell": 1}, "mean_difference": -0.005, "mean_absolute_difference_as_percent_of_the_mean_size": 2.0, "mean_absolute_difference_in_changes_between_members_as_percent_of_their_mean_size": null}, "optB88-vdW against rev-vdW-DF2": {"on_each_member's_sign": {"agree": 2, "disagree": 0}, "on_each_pair's_order": {"agree": 0, "disagree": 0, "too_close_to_tell": 1}, "mean_difference": -0.245, "mean_absolute_difference_as_percent_of_the_mean_size": 98.0, "mean_absolute_difference_in_changes_between_members_as_percent_of_their_mean_size": null}, "RPBE against rev-vdW-DF2": {"on_each_member's_sign": {"agree": 0, "disagree": 2}, "on_each_pair's_order": {"agree": 0, "disagree": 0, "too_close_to_tell": 1}, "mean_difference": 1.38, "mean_absolute_difference_as_percent_of_the_mean_size": 552.0, "mean_absolute_difference_in_changes_between_members_as_percent_of_their_mean_size": null}}}]}